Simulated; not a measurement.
{"formula": "NH4RbBr2", "space_group": "I4_1/amd", "property": "relaxed structure and formation energy", "method": {"name": "r²SCAN", "program": "dft", "known_error": "On compounds other than oxides and halides in our tests, it missed measured formation enthalpies by 0.06 eV per atom and volumes by 1.6% on average. Its competing phases and elements may have used any of our builds. Put on one zero, their energies agreed within 0.13 meV per atom in nine of ten, but about one magnetic run in fifty ended in another state."}, "notes": ["A learned potential took the relaxation's first steps, and DFT finished it. No distortion of lower symmetry was looked for, except any that an order of spins or orbitals brings, so the crystal may be unstable against one.", "The hull is built from a list of measured and predicted phases of these elements, in the same method. Most of those were relaxed by a learned potential and then loosely by DFT, which in a few left the potential's cell as it was.", "The formation energy leaves out zero-point energy, which matters with so much hydrogen, and in our tests those of compounds rich in N–H bonds lay 0.06 to 0.19 eV per atom below their measured enthalpies.", "The formation energy is relative to bcc Rb, N₂ molecules, H₂ molecules and solid Br₂.", "Our list of phases has no other structure of this formula, so none was compared.", "The gap in r²SCAN is typically 20 to 30% too narrow, by our tests."], "structure": {"origin_choice": 2, "cell": {"a": 6.838, "c": 13.892}, "sites": [["Rb", "4a", 0, 0.75, 0.125], ["N", "4b", 0, 0.25, 0.375], ["H", "16h", 0, 0.1267, 0.4168], ["Br", "8e", 0, 0.25, 0.1309]], "relaxed_in": "r²SCAN", "before_relaxation": {"source": "a calculated one from the Alexandria database", "space_group": "I4_1/amd", "origin_choice": 2, "cell": {"a": 6.885, "c": 14.141}, "sites": [["Rb", "4a", 0, 0.75, 0.125], ["N", "4b", 0, 0.25, 0.375], ["H", "16h", 0, 0.1261, 0.4162], ["Br", "8e", 0, 0.25, 0.1324]]}}, "values": {"formation_energy_eV_per_atom": -0.906, "energy_above_hull_meV_per_atom": 24, "cohesive_energy_eV_per_atom": 3.1, "band_gap_eV": 4.65, "gap_is_direct": true, "least_direct_gap_eV": 4.65, "density_g_per_cm3": 2.69, "volume_Å3_per_atom": 20.3, "magnetic_order": "none", "dimensions_of_bonding": 3, "is_polar": false, "nearest_neighbours_Å": {"N–H": 1.02, "H–Br": 2.62, "Rb–Br": 3.42}, "neighbours": {"Rb": "6 Br (4 at 3.42 and 2 at 3.56 Å) [RbBr₆ octahedron]", "N": "4 H at 1.02 Å", "H": "1 N at 1.02 Å, facing 1 Br at 2.62 Å (N–H···Br 135°)", "Br": "2 H at 2.62 Å (bonded to other atoms) and 3 Rb (2 at 3.42 and 1 at 3.56 Å)"}, "lowest_mixture_of_other_formulas": [{"formula": "NH4Br", "space_group": "P4/nmm", "share_of_atoms": 0.75, "formation_energy_eV_per_atom": -0.578, "structure_is_from": "the Materials Project"}, {"formula": "RbBr", "space_group": "Fm-3m", "share_of_atoms": 0.25, "formation_energy_eV_per_atom": -1.989, "structure_is_from": "the Materials Project"}], "energy_above_that_mixture_meV_per_atom": 24}, "notes_on_the_results": {"notes": ["No moments survive from a start with parallel spins.", "The band gap is direct, at Γ."]}, "run_times": {"relaxation_and_ground_state": ["The learned potential PET-MAD, first guess at the structure, which DFT may not use (16 atoms): 12 s on 4 vCPUs (AMD EPYC).", "r²SCAN single point (16 atoms, 32 k-points, spin-polarised): 12 s on 4 vCPUs (Intel Xeon).", "r²SCAN relaxation (16 atoms, 32 k-points, 5 steps): 16 s on 4 vCPUs (Intel Xeon).", "r²SCAN relaxation (16 atoms, 147 k-points, 2 steps): 5 s on 16 vCPUs (Intel Xeon).", "r²SCAN single point with band energies, 2 runs (16 atoms, 32 k-points): 8 s (bands at 3 k-points) and 13 s (bands at 28 k-points) on 4 vCPUs (Intel Xeon).", "Together these used 5.4 vCPU-minutes."]}}